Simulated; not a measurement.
{"formula": "Ni3PtO", "space_group": "Pm-3m", "property": "magnetic moments under pressure", "method": {"name": "r²SCAN, from cells of slightly less and more volume with the shape and atoms relaxed, at 0 K", "program": "dft", "known_error": "In our tests of r²SCAN on three strongly magnetic metals, the net moment's fall with pressure was within 12% of the measured one in two of them, but three times too small in YFe₂, and in 29 crystals whose d ln m/d ln V was 1 or more, another meta-GGA found no magnetic order in half, and typically differed by a factor of two in the rest."}, "notes": ["The values leave out spin–orbit coupling.", "The remaining notes are on the crystal's structure and ground state.", "r²SCAN can give a metal moments that are too large, or that the real one lacks, and can choose the wrong order."], "caution": "The crystal's structure or ground state is in some doubt; see the notes after the results.", "structure": {"cell": {"a": 3.833}, "sites": [["Ni", "3c", 0, 0.5, 0.5], ["Pt", "1a", 0, 0, 0], ["O", "1b", 0.5, 0.5, 0.5]], "relaxed_in": "r²SCAN", "starting_structure": "a calculated one from the Alexandria database"}, "values": {"log_moment_slope_with_log_volume": 2.38, "hydrostatic_bulk_modulus_GPa": 171}, "ground_state": {"method": "r²SCAN", "program": "dft", "energy_above_hull_meV_per_atom": 264, "magnetic_order": "ferrimagnetic"}, "notes_on_the_results": {"notes": ["With 2% less and more volume (steps of 0.02 in ln V), and the shape and atoms relaxed, in the same magnetic order, the pressure changes by +3.60 and −3.25 GPa, which is a bulk modulus of 171 GPa.", "The integral of the spin density's size, which is 0.57 μB per atom, changes by −4.88% when squeezed and by +4.64% when stretched, so d ln m/d ln V is 2.38. The net moment changes by −0.012 and +0.004 μB per formula unit.", "The remaining notes are on the crystal's structure and ground state.", "In its magnetic order, a distortion strains the crystal by up to 0.6%, which is averaged out in the structure that is given."]}, "run_times": {"this_property": ["r²SCAN relaxation in a fixed cell, 5 runs (5 atoms, 1,458 k-points, spin-polarised, 1 step): 10 to 13 s each on 16 vCPUs (AMD EPYC), summing to 58 s."]}}